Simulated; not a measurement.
{"formula": "Mg3In2Sn4", "space_group": "C2/m", "property": "relaxed structure and formation energy", "method": {"name": "r²SCAN", "program": "dft", "known_error": "On alloys and other crystals with few anions or none in our tests, it missed measured formation enthalpies by 0.05 eV per atom and volumes by 1.5% on average. Its competing phases and elements may have used any of our builds. Put on one zero, their energies agreed within 0.13 meV per atom in nine of ten, but about one magnetic run in fifty ended in another state."}, "notes": ["A learned potential took the relaxation's first steps, and DFT finished it. No distortion of lower symmetry was looked for, except any that an order of spins or orbitals brings, so the crystal may be unstable against one.", "The values with spin–orbit coupling rest on a further run, with no atom moved. All the others leave it out.", "The hull is built from a list of measured and predicted phases of these elements, in the same method. Most of those were relaxed by a learned potential and then loosely by DFT, which in a few left the potential's cell as it was.", "The states at the Fermi level are averaged over about 0.1 eV.", "A label such as Mg1 counts that element's sites, in the structure's order.", "The formation energy is relative to hcp Mg, tetragonal In and grey Sn.", "Our list of phases has no other structure of this formula, so none was compared.", "r²SCAN puts grey tin, the reference for Sn, about 0.1 eV per atom too far below white tin, the metal (against the real difference in Mehl et al., arXiv:2010.07168). So a metal's formation energy can be about 0.1 eV too high for each Sn atom, as our fit to measured intermetallics also finds, with a wide scatter. That changes its energy above the hull only where elemental Sn is a competing phase."], "structure": {"cell": {"a": 10.338, "b": 4.46, "c": 10.097, "beta": 107.65}, "sites": [["Mg", "2a", 0, 0, 0], ["Mg", "4i", 0.3371, 0, 0.4349], ["In", "4i", 0.3295, 0, 0.7718], ["Sn", "4i", 0.0205, 0, 0.3508], ["Sn", "4i", 0.3351, 0, 0.1069]], "relaxed_in": "r²SCAN", "before_relaxation": {"source": "a calculated one from the Alexandria database", "space_group": "C2/m", "cell": {"a": 10.73, "b": 4.42, "c": 10.095, "beta": 108.66}, "sites": [["Mg", "2a", 0, 0, 0], ["Mg", "4i", 0.3364, 0, 0.4384], ["In", "4i", 0.3248, 0, 0.7717], ["Sn", "4i", 0.0161, 0, 0.343], ["Sn", "4i", 0.3422, 0, 0.1096]]}}, "values": {"formation_energy_eV_per_atom": 0.002, "energy_above_hull_meV_per_atom": 132, "cohesive_energy_eV_per_atom": 2.55, "band_gap_eV": 0.0, "states_at_fermi_level_per_eV_per_atom": 0.42, "unenhanced_sommerfeld_coefficient_mJ_per_K2_per_mol_of_atoms": 0.99, "density_g_per_cm3": 5.82, "volume_Å3_per_atom": 24.64, "magnetic_order": "none", "formation_energy_with_spin_orbit_eV_per_atom": 0.003, "band_gap_with_spin_orbit_eV": 0.0, "states_at_fermi_level_with_spin_orbit_per_eV_per_atom": 0.42, "dimensions_of_bonding": 3, "is_polar": false, "nearest_neighbours_Å": {"Mg–Sn": 3.12, "In–Sn": 3.17}, "neighbours": {"Mg1": "8 Sn (4 at 3.19, 2 at 3.30 and 2 at 3.48 Å) and 4 In at 3.31 Å [cuboctahedron]", "Mg2": "6 Sn at 3.12 to 3.31 Å, 3 In (2 at 3.18 and 1 at 3.43 Å) and 3 Mg (1 at 3.22 and 2 at 3.37 Å)", "In": "7 Sn at 3.17 to 3.45 Å and 5 Mg (2 at 3.18, 2 at 3.31 and 1 at 3.43 Å)", "Sn1": "6 Mg at 3.12 to 3.48 Å, 3 Sn (1 at 3.17 and 2 at 3.44 Å) and 3 In (2 at 3.17 and 1 at 3.45 Å) [cuboctahedron]", "Sn2": "4 Mg (2 at 3.19, 1 at 3.30 and 1 at 3.31 Å), 4 Sn (2 at 3.23 and 2 at 3.44 Å) and 4 In (2 at 3.26, 1 at 3.31 and 1 at 3.37 Å) [cuboctahedron]"}, "lowest_mixture_of_other_formulas": [{"formula": "Mg2Sn", "space_group": "Fm-3m", "share_of_atoms": 0.5, "formation_energy_eV_per_atom": -0.26, "structure_is_from": "the Materials Project"}, {"formula": "Sn", "share_of_atoms": 0.278}, {"formula": "In", "share_of_atoms": 0.222}], "energy_above_that_mixture_meV_per_atom": 132}, "notes_on_the_results": {"notes": ["No moments survive from a start with parallel spins."]}, "run_times": {"relaxation_and_ground_state": ["The learned potential PET-MAD, first guess at the structure, which DFT may not use (9 atoms): 14 s on 4 vCPUs (Intel Xeon).", "r²SCAN single point, 3 runs (9 atoms): from 11 s (144 k-points, light settings) to 21 s (144 k-points, spin-polarised, light settings) on 4 vCPUs, summing to 47 s.", "r²SCAN single point (9 atoms, 480 k-points): 7 s on 16 vCPUs (AMD EPYC).", "r²SCAN relaxation, 2 runs (9 atoms): 20 s (192 k-points, 11 steps) and 56 s (480 k-points, 13 steps) on 16 vCPUs (AMD EPYC).", "r²SCAN single point with band energies (9 atoms, 200 k-points, bands at 282 k-points): 15 s on 16 vCPUs (AMD EPYC).", "r²SCAN single point with density of states (9 atoms, 98 k-points, 784-point k-mesh for the density of states): 10 s on 16 vCPUs (AMD EPYC).", "r²SCAN+SOC single point with density of states (9 atoms, 98 k-points, 784-point k-mesh for the density of states): 23 s on 16 vCPUs (AMD EPYC).", "Together these used 39 vCPU-minutes."]}}